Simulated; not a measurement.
{"formula": "BaMn2Sb2", "space_group": "I4/mmm", "property": "Bader charges", "method": {"name": "r²SCAN+rVV10, with Bader's analysis of the density", "program": "our DFT code", "known_error": "In our tests on over 100 crystals, our DFT code's and VASP's mean charges of an element differed by 0.01 e in the median, and by about 0.3 e at most, in perchlorates, where our DFT code's match a calculation with all the electrons."}, "notes": ["A Bader charge is not an oxidation state: in a salt it's usually smaller, and in an alloy it also counts how the atoms share the space.", "Our own script averages the atoms' charges, and gives any maximum of the density on a bond between two like atoms of a non-metal or metalloid to those atoms.", "The values leave out spin–orbit coupling.", "The remaining notes are on the crystal's structure and ground state.", "Without a U, the gap in r²SCAN+rVV10 of a compound with moments on an open d shell can be several times too narrow.", "r²SCAN+rVV10 can choose the wrong magnetic order, or give one to a crystal that really has none."], "structure": {"cell": {"a": 4.396, "c": 14.269}, "sites": [["Ba", "2a", 0, 0, 0], ["Mn", "4d", 0, 0.5, 0.25], ["Sb", "4e", 0, 0, 0.3643]], "relaxed_in": "r²SCAN+rVV10", "starting_structure": "a calculated one from the Materials Project"}, "values": {"mean_charges_e": {"Ba": 1.35, "Mn": 0.65, "Sb": -1.33}, "mean_basin_volumes_Å3": {"Ba": 29.0, "Mn": 16.1, "Sb": 38.4}}, "ground_state": {"method": "r²SCAN+rVV10", "program": "our DFT code", "energy_above_hull_meV_per_atom": 0, "magnetic_order": "antiferromagnetic"}, "run_times": {"this_property": ["Our DFT code, r²SCAN+rVV10 single point with Bader charges (5 atoms, 288 k-points, spin-polarised): 42 s on 4 vCPUs (Intel Xeon)."]}}